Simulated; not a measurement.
{"series": "Exchange of hydroxide, oxide or water for H₃PO₄, to give Zr(IV) with n × phosphate, at a net charge of 0", "what_changes": "the number of ligands, n", "about": "These values are gathered from the members' own records, and the series may have further members that aren't given here. A pair of members is compared in the methods that have both. The methods disagree on it if two put it in opposite orders, each by more than any stated margin, and it's otherwise too close to tell if one is within that margin. Signs are counted likewise. A percentage is null where the mean size is within the margin. Agreement between methods doesn't show that they're right.", "quantities": [{"quantity": "log₁₀ K of exchange, with 12 outer waters", "methods_and_checks": ["Single points in def2-TZVPD and SMD water, with any CCSD(T) in a local approximation (DLPNO) and near its basis limit, on B3LYP-D4's structures and vibrations of the lowest forms that a learned potential proposed, at 25 °C. Any CCSD(T) has ωB97M-V's outer waters. All methods share their arrangements, which scatter by about 6 kJ/mol a solute, so small differences between members may be chance. We found too few measured constants of this sort to check it. As a rough guide, this is the check of our binding constants. Against 553 binding constants that were measured, or follow from measured constants, ωB97M-V's values with 12 outer waters were 2.5 powers of ten off on average (50% of their mean size), with a mean error of +1.8."], "members": [{"member": "n = 1", "note": "[Zr(OH)₄(H₂O)₂] + H₃PO₄ ⇌ [Zr(HPO₄)(OH)₂(H₂O)₃] + H₂O.", "ωB97M-V": 9.4, "PBE0-D3(BJ)": 7.7, "r²SCAN-D4": 6.8, "CCSD(T)": 10.4}, {"member": "n = 2", "note": "[Zr(HPO₄)(OH)₂(H₂O)₃] + H₃PO₄ + H₂O ⇌ [Zr(HPO₄)(H₂PO₄)(OH)(H₂O)₅].", "ωB97M-V": 6.5, "PBE0-D3(BJ)": 3.2, "r²SCAN-D4": 4.2}], "agreement": {"margin": 0.5, "all methods": {"on_each_member's_sign": {"agree": 2, "disagree": 0}, "on_each_pair's_order": {"agree": 1, "disagree": 0}}, "PBE0-D3(BJ) against ωB97M-V": {"on_each_member's_sign": {"agree": 2, "disagree": 0}, "on_each_pair's_order": {"agree": 1, "disagree": 0}, "mean_difference": -2.5, "mean_absolute_difference_as_percent_of_the_mean_size": 31.4, "mean_absolute_difference_in_changes_between_members_as_percent_of_their_mean_size": 55.2}, "r²SCAN-D4 against ωB97M-V": {"on_each_member's_sign": {"agree": 2, "disagree": 0}, "on_each_pair's_order": {"agree": 1, "disagree": 0}, "mean_difference": -2.45, "mean_absolute_difference_as_percent_of_the_mean_size": 30.8, "mean_absolute_difference_in_changes_between_members_as_percent_of_their_mean_size": 10.3}}}, {"quantity": "log₁₀ K of exchange, with no outer waters", "methods_and_checks": ["Single points in def2-TZVPD and SMD water, with any CCSD(T) in a local approximation (DLPNO) and near its basis limit, on B3LYP-D4's structures and vibrations of the lowest forms that a learned potential proposed, at 25 °C. Each species' form was chosen by ωB97M-V, allowing for outer waters, and so needn't be its lowest without them, or in another method. We found too few measured constants of this sort to check it. As a rough guide, this is the check of our binding constants. Against 553 binding constants that were measured, or follow from measured constants, ωB97M-V's values with no outer waters were 9.3 powers of ten off on average (185% of their mean size), with a mean error of +9.3."], "members": [{"member": "n = 1", "note": "[Zr(OH)₄(H₂O)₂] + H₃PO₄ ⇌ [Zr(HPO₄)(OH)₂(H₂O)₃] + H₂O.", "ωB97M-V": 10.8, "PBE0-D3(BJ)": 10.4, "r²SCAN-D4": 10.6, "LC-ωPBE-D3(BJ)": 11.2, "CCSD(T)": 11.8}, {"member": "n = 2", "note": "[Zr(HPO₄)(OH)₂(H₂O)₃] + H₃PO₄ ⇌ [Zr(HPO₄)(H₂PO₄)(OH)(H₂O)₄].", "ωB97M-V": 7.1, "PBE0-D3(BJ)": 8.1, "r²SCAN-D4": 7.9, "LC-ωPBE-D3(BJ)": 8.0}], "agreement": {"margin": 0.5, "all methods": {"on_each_member's_sign": {"agree": 2, "disagree": 0}, "on_each_pair's_order": {"agree": 1, "disagree": 0}}, "PBE0-D3(BJ) against ωB97M-V": {"on_each_member's_sign": {"agree": 2, "disagree": 0}, "on_each_pair's_order": {"agree": 1, "disagree": 0}, "mean_difference": 0.3, "mean_absolute_difference_as_percent_of_the_mean_size": 7.8, "mean_absolute_difference_in_changes_between_members_as_percent_of_their_mean_size": 37.8}, "r²SCAN-D4 against ωB97M-V": {"on_each_member's_sign": {"agree": 2, "disagree": 0}, "on_each_pair's_order": {"agree": 1, "disagree": 0}, "mean_difference": 0.3, "mean_absolute_difference_as_percent_of_the_mean_size": 5.6, "mean_absolute_difference_in_changes_between_members_as_percent_of_their_mean_size": 27.0}, "LC-ωPBE-D3(BJ) against ωB97M-V": {"on_each_member's_sign": {"agree": 2, "disagree": 0}, "on_each_pair's_order": {"agree": 1, "disagree": 0}, "mean_difference": 0.65, "mean_absolute_difference_as_percent_of_the_mean_size": 7.3, "mean_absolute_difference_in_changes_between_members_as_percent_of_their_mean_size": 13.5}}}, {"quantity": "the product's shortest bond from the centre to that ligand, in Å", "methods_and_checks": ["B3LYP-D4 in C-PCM water, with no outer waters. Each species' form was chosen by ωB97M-V, allowing for outer waters, and so needn't be its lowest without them, or in another method."], "members": [{"member": "n = 1", "note": "In [Zr(HPO₄)(OH)₂(H₂O)₃].", "B3LYP-D4": 2.197}, {"member": "n = 2", "note": "In [Zr(HPO₄)(H₂PO₄)(OH)(H₂O)₄].", "B3LYP-D4": 2.078}]}]}